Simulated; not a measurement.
{"formula": "Ca6Si2NF", "space_group": "Fm-3m", "property": "dielectric response", "method": {"name": "r²SCAN perturbation theory, at 0 K", "program": "dft", "known_error": "In our tests against measurements, in r²SCAN, electronic permittivities of main-group and closed-shell compounds were typically 4% too high (65 crystals)."}, "notes": ["In our tests on crystals that have gaps under 1.5 eV and no Pb or Bi, the electronic permittivity was up to 40% off.", "The indices and the reflectance, at normal incidence, hold well below the gap and above the vibrations, and the polarisability is by Clausius and Mossotti's relation.", "Tensors have x along a and y in the plane of a and b, and a Born tensor is that of the atom at its site's listed position, with a row for each direction of the field.", "The listed frequencies are harmonic, at Γ and transverse, with each degenerate set given once, and a negative one is imaginary. Stability away from Γ wasn't calculated."], "caution": "Some of these results are doubtful; see the notes after them.", "values": {"static_permittivity": null, "electronic_permittivity": 13.8, "ionic_permittivity": null, "refractive_index": 3.71, "principal_refractive_indices": [3.713, 3.713, 3.713], "birefringence": 0.0, "reflectance_below_the_gap": 0.331, "electronic_polarisability_Å3_per_formula_unit": 41.8, "static_permittivity_tensor": null, "electronic_permittivity_tensor": [[13.8, 0, 0], [0, 13.8, 0], [0, 0, 13.8]], "born_charges_e": [{"site": "Ca", "mean": 2.27, "tensor": [[1.65, 0, 0], [0, 2.58, 0], [0, 0, 2.58]]}, {"site": "Si", "mean": -3.84}, {"site": "N", "mean": -3.6}, {"site": "F", "mean": -2.37}], "infrared_active_frequencies_cm-1": [146, 243, 271, 475], "permittivity_that_each_adds": null, "other_optical_frequencies_cm-1": [-57, 124, 176, 213, 225, 367], "highest_polar_longitudinal_frequency_cm-1": 494}, "structure": {"cell": {"a": 9.524}, "sites": [["Ca", "24e", 0.2426, 0, 0], ["Si", "8c", 0.25, 0.25, 0.25], ["N", "4a", 0, 0, 0], ["F", "4b", 0.5, 0.5, 0.5]], "relaxed_in": "r²SCAN", "starting_structure": "a calculated one from the Alexandria database"}, "ground_state": {"method": "r²SCAN", "program": "dft", "energy_above_hull_meV_per_atom": 0, "magnetic_order": "none"}, "notes_on_the_results": {"notes": ["The least direct gap is only 0.39 eV in r²SCAN, whose gaps are usually too narrow, so the electronic permittivity and the figures that grow with it may be too large. In our tests r²SCAN's ε∞ was 7% above measurement in GaAs, but 29% in Cu₂O, whose band edge has d states.", "The static permittivity is too unsure to count as a result. A vibration at Γ is imaginary, at 57i cm⁻¹, so in r²SCAN the crystal would distort, unless zero-point motion or heat holds it. The ions' response holds only at a minimum. Moving the atoms along the vibration at 57i cm⁻¹ would lower the space group to I4/m, R-3 or C2/m, or further, depending on how its components are combined. As calculated, the static permittivity would be 35.5.", "The lowest optical vibration's kinetic energy is 100% Ca, and the highest one's 91% N.", "The structure's symmetry forbids piezoelectricity.", "The remaining notes are on the crystal's structure and ground state.", "In r²SCAN, a gap as narrow as this crystal's is often half the real one, or less."]}, "run_times": {"this_property": ["r²SCAN DFPT Γ-point phonons, permittivity and Born charges with their ground state (10 atoms, 6×6×6 k-mesh, 13×13×13 k-mesh for the density and further k-points of its own for the field's response): 75 s on 16 vCPUs (AMD EPYC)."]}}